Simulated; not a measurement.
{"film": "amorphous In–Ga–Zn oxide (In:Ga:Zn = 1:2:1)", "defect": "an oxygen vacancy", "method": "Plane-wave PAW DFT in VASP 6.6.1, with the potentials In_d, Ga_d_GW, Zn, O and H, at 450 eV, in a periodic amorphous cell of about 72 metal atoms, made self-consistent at the one k-point (¼, ¼, ¼). Each run begins with a rough one in PBEsol, which in a charged cell gives a BRMIX warning, as it starts from neutral atoms. Every run is a single point at a structure that r²SCAN relaxed in our DFT code, in a cell that a learned potential had quenched. A defect's structure is a minimum from a search about one site. It needn't be the lowest there, nor its charge the stable one. The cell has one defect for about 100 O, and a uniform background cancels any charge. Its O are matched to the perfect film's by the least movement, which also names any vacant site, and a distance from the defect is from the nearest of that site and its H. r²SCAN and LAK are meta-GGAs, and HSE06 is a screened hybrid. A shift is a core electron's binding energy, as XPS sees it, less its element's mean in the perfect cell. An initial-state shift has no hole, and is that of the depth of r²SCAN's 1s level, for the metals too. A shift with the hole comes from the cost in total energy of taking an electron from one atom's O 1s, In 3d, Ga 2p or Zn 2p shell and out of the cell, while the valence electrons relax, without spin, and the atoms and the other core electrons are held. That cost less the 1s level's depth is set against its mean over eight O, or two atoms of that metal, drawn at random from the perfect cell, and the difference is added to the initial-state shift. A defect's cell is aligned with the perfect one on the levels of the half of the atoms that lie furthest from the defect. The atoms described are any hydroxyl's O, the nearest metal to any H on metal and, where electrons are trapped, the nearby metal or pair of metals whose spheres gain most s electrons in r²SCAN. Beside an H, those must also match the metals that hold the electrons in our DFT code. If that leaves no O or no metal, the most changed one is added, which is that within 4 Å whose 1s level the defect moves most, up or down. In, Ga and Zn count as bonded to O within 2.65, 2.35 and 2.5 Å, and to H within 2.45, 2.2 and 2.25, and H to O within 1.3.", "film's_making": "The film is modelled by 8 cubic, periodic and stoichiometric cells of 171 atoms, with no surface and no hydrogen of their own. A learned potential cooled each from a melt, at 10 K/ps from 1,900 to 700 K, at no pressure. r²SCAN relaxed the cells to zero pressure, though a cube keeps a shear stress of about 1 GPa, and aged them: it put a vacancy (neutral, and +2) or a proton at each O, or a hydride beside each metal atom, relaxed, undid that and relaxed again, and kept any form that was over 0.04 eV lower with no O–O or metal–metal bond. A wider search can still find lower ones. A sputtered or ALD film isn't made so, and its structure may differ.", "known_errors": "An initial-state shift can have the wrong sign beside a defect: in our first 450 or so defects, r²SCAN's hole added 0.4 to 1.0 eV at a hydroxyl, and took 0.3 to 1.0 eV from a metal with trapped electrons, 0.2 ± 0.1 from a hydride's metal and 0.1 ± 0.2 from an O beside a vacancy. Beside a charged defect that was alone, with no free carriers, the shifts would be roughly 0.2 eV higher for each positive charge and lower for each negative one, which can be 100% of them, and that isn't added. The few drawn atoms leave the zero of the shifts with a hole unsure by about 0.04 eV, or 8% of a shift of 0.5 eV. In five defects' cells, a cutoff of 600 eV or four k-points moved r²SCAN's shifts by at most 0.01 eV, or 2% of their mean size. Between gases, such shifts were within about 5% of those of PySCF with all electrons, though each metal had only two or three gases. No larger cell was tried, and no second code has repeated a film.", "lab_check": "Against hydroxyls' measured O 1s shifts in eight crystalline hydroxides and oxyhydroxides, r²SCAN's were 14% (0.16 eV) off on average, mostly too small, which passes our bar of 25%. LAK's and HSE06's were 12% off. In amorphous InGaZnO₄, ZnGa₂O₄ and ZnAl₂O₄, seven separations of O 1s from a metal's line, less the same in that metal's own oxide, were 92% (0.23 eV) off in r²SCAN, which misses that bar, though the sources themselves scatter by 0.1 to 0.3 eV. The shifts of metal–metal bonds in GaSe and InSe had the right sign and were 33% too small, but are too few for a test. No shift at a vacancy or a hydride was checked.", "series": "XPS shifts: oxygen vacancies in amorphous In–Ga–Zn oxide (In:Ga:Zn = 1:2:1)", "cell": {"name": "cell 5, site 157", "atoms_with_no_defect": "In18 Ga36 Zn18 O99", "side_Å": 13.03, "film's_density_g/cm³": 5.66}, "charge": "+2", "metals_about_the_vacant_site_in_the_perfect_film": "In2GaZn", "atoms_within_4_Å_of_the_defect_or_described_below,_by_their_numbers_in_this_cell,_xyz_in_Å": "the vacant site: 0.00 0.00 0.00; In 13: 0.69 -2.18 -0.52; In 2: 1.23 0.19 2.15; Ga 33: -0.35 0.49 -2.44; Zn 68: -1.64 1.90 0.38; O 103: -0.14 -1.32 -2.28; O 132: -1.54 1.57 -1.48; O 147: 1.18 -1.85 1.59; O 166: 1.29 1.28 -2.01; O 165: -2.60 0.58 1.25; O 154: 2.70 0.98 0.95; O 149: 2.66 -1.53 -0.70; O 168: -1.29 -2.97 -0.59; In 7: 3.13 0.47 -1.00; O 134: -0.38 -0.46 3.40; O 74: 0.78 2.18 2.68; O 161: -2.14 -2.10 2.05; Ga 19: -2.14 -0.04 2.96; O 145: -0.82 3.48 0.91; Ga 28: -2.82 -2.51 0.34; O 87: -3.67 -1.20 -0.65", "atoms": [{"line": "O 1s of atom 147", "is": "the most changed O within 4 Å", "neighbours_(and_how_many_O_each_metal_has)": "In at 2.12 Å (5 O), In at 2.18 Å (5 O), In at 2.19 Å (5 O), In at 2.23 Å (6 O)", "from_the_defect_Å": 2.71, "in_the_perfect_film": "In at 2.10 Å (5 O), In at 2.14 Å (6 O), In at 2.19 Å (6 O), In at 2.23 Å (6 O)", "moved_from_there_Å": 0.21, "initial-state_shift_in_r²SCAN_eV": 0.76, "of_which_the_change_from_the_perfect_film_eV": 0.75, "shift_with_the_hole_eV": {"r²SCAN": 0.27, "LAK": 0.29, "HSE06": 0.33}}, {"line": "Zn 2p of atom 68", "is": "the most changed metal within 4 Å", "neighbours": "O at 1.85, 1.86 and 1.89 Å; nearest metal Ga at 2.99 Å", "from_the_defect_Å": 2.54, "in_the_perfect_film": "O at 1.92, 1.93, 1.96 and 1.99 Å; nearest metal Ga at 2.90 Å", "moved_from_there_Å": 0.54, "initial-state_shift_in_r²SCAN_eV": 1.06, "of_which_the_change_from_the_perfect_film_eV": 1.21, "shift_with_the_hole_eV": {"r²SCAN": 0.83, "LAK": 0.78, "HSE06": 0.88}}], "other_atoms_within_4_Å": {"columns": "the atom (and its neighbours), its distance from the defect in Å, its initial-state shift in r²SCAN, and the change in that from the perfect film, in eV", "rows": ["In 13 (5 O, was 6 O) 2.35 0.43 0.74", "In 2 (5 O, was 6 O) 2.48 0.34 0.62", "Ga 33 (4 O, was 5 O) 2.52 0.08 0.26", "O 103 (InGa2, was InGa2Zn) 2.64 0.99 0.37", "O 132 (Ga2Zn) 2.65 0.55 0.67", "O 166 (InGa2) 2.71 0.56 0.48", "O 165 (Ga2Zn) 2.94 0.46 0.53", "O 154 (In2Zn) 3.03 -0.20 0.45", "O 149 (In3) 3.15 -0.04 0.54", "O 168 (InGa2Zn) 3.29 0.16 0.07", "In 7 (5 O) 3.32 0.42 0.28", "O 134 (In3Ga, was In2Ga) 3.45 0.15 0.41", "O 74 (InGaZn) 3.54 -0.08 0.18", "O 161 (In2Ga2) 3.63 0.19 0.06", "Ga 19 (5 O) 3.66 0.11 0.24", "O 145 (InZn3) 3.69 0.69 0.33", "Ga 28 (4 O) 3.79 -0.42 -0.22", "O 87 (Ga2Zn) 3.91 -0.23 -0.07"]}, "initial-state_shifts_in_r²SCAN_of_the_cell's_98_O": {"mean_change_from_the_perfect_film_of_the_13_within_4_Å_eV": 0.37, "greatest_eV": {"here": 1.09, "at_the_same_sites_in_the_perfect_film": 1.03}, "number_over_+0.8_eV": {"here": 6, "at_the_same_sites_in_the_perfect_film": 4}}, "rough_addition_to_the_shifts_beside_the_defect_if_it_were_alone,_with_no_background_or_free_carriers,_as_a_point_charge_in_the_film's_calculated_static_permittivity_eV": 0.42, "mean_seconds_for_one_hole_on_16_vCPUs,_with_the_last_two_starting_from_r²SCAN's_orbitals": {"the start in PBEsol": 250, "r²SCAN": 362, "LAK": 425, "HSE06": 2660}, "run_times": ["r²SCAN ground state, with core levels and field gradients, in VASP, 2 runs (170 to 171 atoms): 551 to 663 s each on 16 vCPUs (AMD EPYC, Intel Xeon).", "single points with a core hole in r²SCAN, then LAK, then HSE06, in VASP, 2 runs (170 atoms): 3,291 to 4,107 s each on 16 vCPUs (AMD EPYC).", "LAK ground state, with core levels and field gradients, in VASP (170 atoms): 1,013 s on 16 vCPUs (AMD EPYC).", "HSE06 ground state, with core levels and field gradients, in VASP (170 atoms): 2,821 s on 16 vCPUs (AMD EPYC)."]}